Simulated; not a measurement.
{"formula": "Ag2CrO4", "space_group": "Pnma", "property": "relaxed structure and ground state", "method": {"name": "r²SCAN0", "program": "dft", "in_general": "The crystal is relaxed with density functional theory in a plane-wave PAW code, using r²SCAN0, a hybrid of r²SCAN with a quarter of exact exchange, with spin. DFT starts from a learned potential's guess (PET-MAD or PET-OMat) where that lies near the starting structure, and from the starting structure too where the guess goes far. A few collinear magnetic orders are tried wherever a moment survives, and the relaxation keeps the starting symmetry unless such an order lowers it. All this is at 0 K, for perfectly ordered crystals, without zero-point energy, spin–orbit coupling, a Hubbard U or long-range dispersion forces. Here r²SCAN relaxes each crystal first and searches its magnetic orders. r²SCAN0 then relaxes it again on a coarser k-mesh, and its energy is corrected to the usual mesh by the change that r²SCAN shows between the two. In HSE06, where we tested it, that leaves an error of about 2 meV per atom in an insulator, and up to 20 in a metal. Where both functionals give a crystal no moments and a gap of over 0.15 eV, and r²SCAN shows that the coarser mesh displaces its structure, that is corrected in the same way.", "caveats": ["Here k is in the reciprocal axes of the conventional cell. r²SCAN0 is meant for wide gaps. In our tests, those that it put under 5 eV were 0.8 eV too wide on average."]}, "structure": {"cell": {"a": 10.106, "b": 6.96, "c": 5.529}, "sites": [["Ag", "4a", 0, 0, 0], ["Ag", "4c", 0.136, 0.25, 0.5025], ["Cr", "4c", 0.3182, 0.25, 0.0187], ["O", "4c", 0.158, 0.25, 0.071], ["O", "4c", 0.3495, 0.25, 0.7319], ["O", "8d", 0.1166, 0.5606, 0.6421]], "relaxed_in": "r²SCAN0", "starting_structure": "a measured one from the Crystallography Open Database", "before_relaxation": {"space_group": "Pnma", "cell": {"a": 10.063, "b": 7.029, "c": 5.54}, "sites": [["Ag", "4a", 0, 0, 0], ["Ag", "4c", 0.134, 0.25, 0.4967], ["Cr", "4c", 0.3161, 0.25, 0.0161], ["O", "4c", 0.1506, 0.25, 0.0677], ["O", "4c", 0.3502, 0.25, 0.7211], ["O", "8d", 0.1155, 0.5647, 0.6417]]}}, "values": {"volume_Å3_per_atom": 13.89, "density_g_per_cm3": 5.67, "formation_energy_eV_per_atom": -0.929, "band_gap_eV": 3.84, "least_direct_gap_eV": 3.9, "magnetic_order": "none"}, "measured": ["Measured at an unlisted temperature: a = 10.063 Å, b = 7.029 Å and c = 5.540 Å (Hackert and Jacobson, Journal of Solid State Chemistry, 1971; COD 1509782). The relaxed volume is 0.8% smaller. In the measured cell, the relaxed fractional coordinates put every atom within 0.08 Å of its measured place."], "notes_on_the_results": {"notes": ["Relaxed Ag₂CrO₄: space group Pnma, 28 atoms in the primitive cell, 13.89 Å³ per atom, 5.67 g/cm³", "Neighbours: Ag1 has 6 O (2 at 2.34, 2 at 2.39 and 2 at 2.64 Å) [AgO₆ octahedron, uneven bonds, angles 86 to 94°]. Ag2 has 6 O (4 at 2.30 to 2.50 and 2 at 2.98 Å) [1 more O at 3.15 Å]. Cr has 4 O (3 at 1.62 and 1 at 1.64 Å) [CrO₄ tetrahedron]. O1 has 1 Cr at 1.64 Å and 3 Ag (2 at 2.39 and 1 at 2.40 Å). O2 has 1 Cr at 1.62 Å and 3 Ag (1 at 2.50 and 2 at 2.64 Å). O3 has 1 Cr at 1.62 Å and 3 Ag (1 at 2.30, 1 at 2.34 and 1 at 2.98 Å). The shortest Ag–Cr distance is 3.21 Å and Ag–Ag 3.48 Å.", "DFT ends in this structure both from the starting structure and from a learned potential's guess. Those two relaxations were in r²SCAN, from whose result r²SCAN0 went on.", "Formation energy: −0.929 eV per atom, from fcc Ag (space group Fm-3m), antiferromagnetic bcc Cr (space group Im-3m) and O₂ molecules.", "Magnetism: no moments. No lower state with moments came from a search in r²SCAN, or from a start with high spins in r²SCAN0.", "r²SCAN had relaxed the crystal to 13.70 Å³ per atom.", "Band gap (r²SCAN0): 3.84 eV, indirect, from Γ to a point near k = (0, 0, 0.4). The least direct gap is 3.90 eV, at a point near k = (0, 0, 0.33). On this structure r²SCAN's gap is 1.82 eV, and its least direct gap is 1.88 eV. Here k is in the reciprocal axes of the conventional cell. r²SCAN0 is meant for wide gaps. In our tests, those that it put under 5 eV were 0.8 eV too wide on average."]}, "run_times": {"this_calculation": ["The learned potential PET-OMat, first guess at the structure, which DFT may not use (28 atoms): 11 s on 4 vCPUs (AMD EPYC).", "r²SCAN single point, 3 runs (28 atoms): from 20 s (18 k-points) to 32 s (24 k-points, spin-polarised) on 4 vCPUs, summing to 80 s.", "r²SCAN single point, 2 runs (28 atoms, 108 k-points): 8 to 10 s each on 16 vCPUs.", "r²SCAN relaxation, 2 runs (28 atoms): 8 s (18 k-points, 5 steps) and 14 s (24 k-points, 7 steps) on 16 vCPUs (AMD EPYC).", "r²SCAN0 single point, 2 runs (28 atoms, 18 k-points): 27 s and 2.9 min (spin-polarised) on 16 vCPUs.", "PBEsol+U single point (28 atoms, 8 k-points, spin-polarised): 18 s on 4 vCPUs (Intel Xeon).", "r²SCAN0 single point (28 atoms, 18 k-points, spin-polarised): 4.0 min on 16 vCPUs (AMD EPYC).", "r²SCAN0 relaxation (28 atoms, 18 k-points, 5 steps): 83 s on 16 vCPUs (Intel Xeon).", "r²SCAN single point with band energies, 2 runs (28 atoms, 24 k-points): 8 s (bands at 20 k-points) and 11 s (bands at 53 k-points) on 16 vCPUs.", "r²SCAN0 single point with band energies (28 atoms, 24 k-points, bands at 3 k-points): 50 s on 16 vCPUs (AMD EPYC).", "Together these used 2.9 vCPU-hours."]}}